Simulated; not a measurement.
{"formula": "La2PdTe3", "space_group": "Pnma", "property": "spin–orbit splittings at the band edges", "method": {"name": "r²SCAN with spin–orbit coupling", "program": "dft", "known_error": "In our tests on 11 semiconductors with no atom heavier than tellurium, r²SCAN's split-off energies were typically 5% under the measured ones (in Carrier and Wei, arXiv:cond-mat/0403409), while its gaps are usually too narrow, and its spin splittings have had only one test against measurement (Sakano et al., arXiv:1205.3005)."}, "notes": ["The bands, and so the gap, were made self-consistent with spin–orbit coupling, with no atom moved.", "The crystal has an inversion, which with time reversal keeps every level twofold, so no band's spins are split.", "Coordinates of k are in the reciprocal axes of the conventional cell.", "The remaining notes are on the crystal's structure and ground state.", "Without spin–orbit coupling, a narrow gap in r²SCAN+rVV10 of a compound of Sb, Te, Hg or Tl can be too wide as well as too narrow."], "caution": "The crystal's structure or ground state is in some doubt; see the notes after the results.", "structure": {"cell": {"a": 12.675, "b": 4.507, "c": 12.312}, "sites": [["La", "4c", 0.031, 0.25, 0.1867], ["La", "4c", 0.2002, 0.25, 0.4903], ["Pd", "4c", 0.2866, 0.25, 0.7531], ["Te", "4c", 0.1171, 0.25, 0.9355], ["Te", "4c", 0.2975, 0.25, 0.1841], ["Te", "4c", 0.4575, 0.25, 0.8785]], "relaxed_in": "r²SCAN+rVV10", "starting_structure": "a calculated one from the Alexandria database"}, "values": {"r²SCAN_gap_without_the_coupling_eV": 0.47, "r²SCAN_gap_with_the_coupling_eV": 0.41, "valence_top_at": "Γ", "conduction_bottom_at": "near k = (0, 0, 0.31)", "valence_spin_splitting_meV": 0, "valence_spin_splitting_coefficient_α_eV_Å": 0, "conduction_spin_splitting_meV": 0, "conduction_spin_splitting_coefficient_α_eV_Å": 0}, "ground_state": {"method": "r²SCAN+rVV10", "program": "dft", "energy_above_hull_meV_per_atom": 0, "magnetic_order": "none"}, "notes_on_the_results": {"notes": ["Without the coupling, neither edge is a threefold level that lies clear of the other bands, so no split-off energy is given.", "The remaining notes are on the crystal's structure and ground state.", "The ground state's band edges weren't searched for again with spin–orbit coupling, so its gap with that may be too wide."]}, "run_times": {"this_property": ["r²SCAN single point (24 atoms, 12 k-points): 23 s on 4 vCPUs (Intel Xeon).", "r²SCAN single point (24 atoms, 72 k-points): 13 s on 16 vCPUs (Intel Xeon).", "r²SCAN single point with band energies, 2 runs (24 atoms, 32 k-points): 21 s (bands at 12 k-points) and 32 s (bands at 71 k-points) on 16 vCPUs.", "r²SCAN+SOC single point with band energies (24 atoms, 24 k-points, with a search for the band edges over many further k-points): 1.7 min on 16 vCPUs (Intel Xeon).", "Together these used 46 vCPU-minutes."]}}